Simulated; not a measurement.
{"formula": "Rb2KInF6", "space_group": "Fm-3m", "property": "electronic permittivity and Born charges", "method": {"name": "HSE06 perturbation theory, with the ions held, on the structure from r²SCAN", "program": "dft", "known_error": "In our tests of HSE06 on 19 crystals without moments, the electronic permittivity was typically 2% from the measured one, and at worst 35% too low."}, "notes": ["The indices and the reflectance, at normal incidence, hold well below the gap and above the vibrations, and the polarisability is by Clausius and Mossotti's relation.", "Tensors have x along a and y in the plane of a and b, and a Born tensor is that of the atom at its site's listed position, with a row for each direction of the field.", "The remaining notes are on the crystal's structure and ground state.", "A real form can lie above another if it is made at high pressure or temperature. DFT can also misrank two forms, as r²SCAN puts rutile above anatase, and hcp Co above bcc.", "The gap of a halide in r²SCAN is typically 25 to 35% too narrow, by our tests."], "caution": "Some of these results are doubtful; see the notes after them.", "structure": {"cell": {"a": 9.121}, "sites": [["Rb", "8c", 0.25, 0.25, 0.25], ["K", "4a", 0, 0, 0], ["In", "4b", 0.5, 0.5, 0.5], ["F", "24e", 0.2729, 0, 0]], "relaxed_in": "r²SCAN", "starting_structure": "a measured one from the Crystallography Open Database"}, "values": {"electronic_permittivity": 1.97, "refractive_index": 1.4, "principal_refractive_indices": [1.405, 1.405, 1.405], "birefringence": 0.0, "reflectance_below_the_gap": 0.028, "electronic_polarisability_Å3_per_formula_unit": 11.1, "electronic_permittivity_tensor": [[1.97, 0, 0], [0, 1.97, 0], [0, 0, 1.97]], "born_charges_e": [{"site": "Rb", "mean": 1.21}, {"site": "K", "mean": 1.21}, {"site": "In", "mean": 2.93}, {"site": "F", "mean": -1.09, "tensor": [[-1.47, 0, 0], [0, -0.91, 0], [0, 0, -0.91]]}]}, "ground_state": {"method": "r²SCAN", "program": "dft", "energy_above_hull_meV_per_atom": 15, "magnetic_order": "none"}, "notes_on_the_results": {"notes": ["The structure's stability wasn't tested in HSE06. In r²SCAN a vibration at Γ is imaginary, at 79i cm⁻¹.", "The remaining notes are on the crystal's structure and ground state.", "The crystal lies 15 meV per atom above another structure of this formula, a measured one (COD 1529484) in space group P2_1/c."]}, "run_times": {"this_property": ["HSE06 single point (10 atoms, 16 k-points): 10 s on 16 vCPUs (Intel Xeon).", "HSE06 DFPT permittivity and Born charges with their ground state (10 atoms, 16 k-points, further k-points of its own for the field's response): 26 s on 16 vCPUs (Intel Xeon).", "Together these used 9.6 vCPU-minutes."]}}